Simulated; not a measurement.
{"formula": "Fr2MoOCl5", "space_group": "I4mm", "property": "electric field gradients and quadrupole couplings", "method": {"name": "r²SCAN+U+rVV10 (U = 2.7 eV on Mo)", "program": "dft", "known_error": "In our tests on 74 crystals, none a known magnet or with a U, 83 quadrupole couplings lay typically 10% from the measured ones, but small ones can be far off, and in four salts with nearly degenerate d orbitals Fe's Mössbauer splittings were mostly 1.6 to 3 times too large."}, "notes": ["The gradients are for atoms at rest. Vzz is the tensor's principal value of largest size. A coupling is the size of eQVzz/h, for the isotope's tabulated quadrupole moment Q (Stone, IAEA, INDC(NDS)-0833, 2021). A site's number counts its element's sites in the structure's order.", "We haven't compared a gradient at Fr with measurement, so the known error doesn't cover it.", "The gradients are those of the magnetic state, whose order, uneven filling of the orbitals or slight distortion can give a site a gradient or an asymmetry that the structure's symmetry forbids. Where it makes a site's atoms differ, the largest is given. An NQR line leaves out the hyperfine field of that order, which would split it.", "The values leave out spin–orbit coupling.", "The remaining notes are on the crystal's structure and ground state.", "Nearly all the compounds of Fr from which the hull is built are copies of like elements' compounds, so a missing competing phase is likelier than usual.", "r²SCAN+U+rVV10 can choose the wrong magnetic order, or give one to a crystal that really has none.", "A U can give moments to a compound with one d electron that really has none, as it does the metal SrVO₃, and VO₂, whose ions really pair."], "caution": "The crystal's structure or ground state is in some doubt; see the notes after the results.", "values": {"sites": {"Fr": {"Vzz_1e21_V_per_m2": 14.4, "asymmetry": 0.2}, "Mo": {"Vzz_1e21_V_per_m2": -1.46, "asymmetry": 0.0, "isotope": "95Mo", "quadrupole_coupling_size_MHz": 0.776, "highest_NQR_line_MHz": 0.233}, "O": {"Vzz_1e21_V_per_m2": -4.94, "asymmetry": 0.0, "isotope": "17O", "quadrupole_coupling_size_MHz": 3.06, "highest_NQR_line_MHz": 0.918}, "Cl1": {"Vzz_1e21_V_per_m2": 5.96, "asymmetry": 0.0, "Vzz_axis": "along c (towards a neighbouring Mo)", "isotope": "35Cl", "quadrupole_coupling_size_MHz": 11.8, "highest_NQR_line_MHz": 5.89}, "Cl2": {"Vzz_1e21_V_per_m2": 13.5, "asymmetry": 0.11, "Vzz_axis": "towards a neighbouring Mo", "isotope": "35Cl", "quadrupole_coupling_size_MHz": 26.6, "highest_NQR_line_MHz": 13.3}}}, "structure": {"cell": {"a": 7.203, "c": 10.42}, "sites": [["Fr", "4b", 0, 0.5, 0], ["Mo", "2a", 0, 0, 0.2306], ["O", "2a", 0, 0, 0.0693], ["Cl", "2a", 0, 0, 0.4767], ["Cl", "8c", 0.2361, 0.2361, 0.2508]], "relaxed_in": "r²SCAN+U+rVV10 (U = 2.7 eV on Mo)", "starting_structure": "a guess, made by putting other elements into another crystal's structure, with its cell estimated from like compounds, by learned potentials and a fit to DFT's volumes"}, "ground_state": {"method": "r²SCAN+U+rVV10", "program": "dft", "energy_above_hull_meV_per_atom": 0, "magnetic_order": "antiferromagnetic"}, "notes_on_the_results": {"notes": ["By Löwdin's projections, Cl1's p orbital along the axis of Vzz holds 1.81 electrons, and the two across it 1.91 each on average; Cl2's p orbital along the axis of Vzz holds 1.68 electrons, and the two across it 1.92 each on average. These counts move charge from anions to cations, so they compare only between sites with like neighbours, and to about 0.03 electron. In our tests such counts followed large changes of a gradient, but not always those of about 10%.", "The remaining notes are on the crystal's structure and ground state.", "The spins lie 7.2 Å or more apart and hardly couple, so they would be paramagnetic at all but the lowest temperatures.", "The electrons with a U may settle in several states, and this is the lowest that a search found in this cell.", "The gap in r²SCAN+U+rVV10 may be too narrow, but a U on Mo or W can also open a gap in a crystal that is really a metal."]}, "run_times": {"this_property": ["r²SCAN+U+rVV10 single point with electric field gradients (18 atoms, 72 k-points, spin-polarised): 48 s on 16 vCPUs (Intel Xeon).", "r²SCAN+U+rVV10 single point (18 atoms, 72 k-points, spin-polarised): 69 s on 16 vCPUs (Intel Xeon).", "Together these used 31 vCPU-minutes."]}}